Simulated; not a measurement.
{"formula": "CuNiS2", "space_group": "Cmc2_1", "property": "Bader charges", "method": {"name": "r²SCAN, with Bader's analysis of the density", "program": "our DFT code", "known_error": "In our tests on over 100 crystals, our DFT code's and VASP's mean charges of an element differed by 0.01 e in the median, and by about 0.3 e at most, in perchlorates, where our DFT code's match a calculation with all the electrons."}, "notes": ["Sites are numbered by element in the order of the structure's list, and are given only where an element's atoms differ by 0.05 e or more.", "A Bader charge is not an oxidation state: in a salt it's usually smaller, and in an alloy it also counts how the atoms share the space.", "Our own script averages the atoms' charges, and gives any maximum of the density on a bond between two like atoms of a non-metal or metalloid to those atoms.", "Electrons between the atoms, as in an electride, count as an atom's unless the density has a maximum there."], "caution": "The crystal's structure or ground state is in some doubt; see the notes after the results.", "values": {"mean_charges_e": {"Cu": 0.54, "Ni": 0.7, "S": -0.62}, "charges_of_unlike_sites_e": {"S1": -0.65, "S2": -0.58}, "mean_basin_volumes_Å3": {"Cu": 14.8, "Ni": 10.9, "S": 19.9}}, "structure": {"cell": {"a": 3.335, "b": 13.653, "c": 5.743}, "sites": [["Cu", "4a", 0, 0.0724, 0], ["Ni", "4a", 0, 0.3342, 0.0535], ["S", "4a", 0, 0.0813, 0.3833], ["S", "4a", 0, 0.2055, 0.7923]], "relaxed_in": "r²SCAN", "starting_structure": "a calculated one from the Alexandria database"}, "ground_state": {"method": "r²SCAN", "program": "our DFT code", "energy_above_hull_meV_per_atom": 20, "magnetic_order": "antiferromagnetic"}, "notes_on_the_results": {"notes": ["The remaining notes are on the crystal's structure and ground state.", "DFT often gives a metal weak moments that the real one lacks, so this one's may not be real.", "The ground state's bands, in r²SCAN, touch or overlap only slightly, and that functional can close a real gap."]}, "run_times": {"this_property": ["Our DFT code, r²SCAN single point with Bader charges (16 atoms, 400 k-points, spin-polarised): 87 s on 16 vCPUs (AMD EPYC)."]}}